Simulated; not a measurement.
{"formula": "SrLa3Fe4O12", "space_group": "Pm", "property": "relaxed structure and formation energy", "method": {"name": "r²SCAN+U (U = 2.5 eV on Fe)", "program": "dft", "known_error": "On oxides and halides with a U in our tests, it missed measured formation enthalpies by 0.03 eV per atom and volumes by 1% on average. Its competing phases and elements may have used any of our builds. Put on one zero, their energies agreed within 0.13 meV per atom in nine of ten, but about one magnetic run in fifty ended in another state."}, "notes": ["A learned potential took the relaxation's first steps, and DFT finished it. No distortion of lower symmetry was looked for, except any that an order of spins or orbitals brings, so the crystal may be unstable against one.", "The hull is built from a list of measured and predicted phases of these elements, in the same method. Most of those were relaxed by a learned potential and then loosely by DFT, which in a few left the potential's cell as it was.", "The energies of the metals with a U, and of O₂, F₂ and Cl₂, each have a shift that is fitted to measured formation enthalpies.", "The states at the Fermi level are averaged over about 0.1 eV.", "A label such as La1 counts that element's sites, in the structure's order.", "The formation energy is relative to fcc Sr (ferromagnetic in r²SCAN, unlike the real metal; the moments lower that metal by about 8 meV per Sr atom), double hcp La, Fe's fitted energy and O₂'s fitted energy.", "Our list of phases has no other structure of this formula, so none was compared.", "r²SCAN+U can choose the wrong magnetic order, or give one to a crystal that really has none."], "caution": "Some of these results are doubtful; see the notes after them.", "structure": {"cell": {"a": 5.54, "b": 7.851, "c": 5.522, "beta": 90.61}, "sites": [["Sr", "1a", -0.0003, 0, -0.0036], ["La", "1a", 0.4881, 0, 0.5014], ["La", "1b", 0.4932, 0.5, 0.4573], ["La", "1b", 0.987, 0.5, 0.9556], ["Fe", "2c", 0.4922, 0.2476, 0.9789], ["Fe", "2c", 0.9935, 0.248, 0.4768], ["O", "1a", 0.5502, 0, 0.9585], ["O", "1a", 0.9228, 0, 0.4787], ["O", "1b", 0.058, 0.5, 0.4777], ["O", "1b", 0.4232, 0.5, 0.9953], ["O", "2c", 0.2232, 0.2242, 0.7488], ["O", "2c", 0.2744, 0.2158, 0.26], ["O", "2c", 0.7206, 0.2925, 0.7051], ["O", "2c", 0.7661, 0.2863, 0.2047]], "relaxed_in": "r²SCAN+U (U = 2.5 eV on Fe)", "before_relaxation": {"source": "a guess, made by putting other elements into another crystal's structure, and relaxing or resizing it with learned potentials", "space_group": "Pm", "cell": {"a": 5.515, "b": 7.799, "c": 5.56, "beta": 90.17}, "sites": [["Sr", "1a", 0, 0, 0], ["La", "1a", 0.4875, 0, 0.5069], ["La", "1b", 0.4956, 0.5, 0.4525], ["La", "1b", 0.9868, 0.5, 0.9507], ["Fe", "2c", 0.4922, 0.2478, 0.979], ["Fe", "2c", 0.9943, 0.2484, 0.4768], ["O", "1a", 0.5458, 0, 0.961], ["O", "1a", 0.9281, 0, 0.4762], ["O", "1b", 0.0549, 0.5, 0.4814], ["O", "1b", 0.4273, 0.5, 0.9951], ["O", "2c", 0.2211, 0.2262, 0.7514], ["O", "2c", 0.2781, 0.2174, 0.2635], ["O", "2c", 0.717, 0.2889, 0.7006], ["O", "2c", 0.7703, 0.2859, 0.201]]}}, "values": {"formation_energy_eV_per_atom": -2.686, "energy_above_hull_meV_per_atom": 11, "band_gap_eV": 0.0, "states_at_fermi_level_per_eV_per_atom": 0.12, "unenhanced_sommerfeld_coefficient_mJ_per_K2_per_mol_of_atoms": 0.29, "density_g_per_cm3": 6.36, "volume_Å3_per_atom": 12.01, "magnetic_order": "antiferromagnetic", "kind_of_order_is_decided_in_this_method": true, "net_moment_μB_per_formula_unit": 0.0, "dimensions_of_bonding": 3, "is_polar": true, "nearest_neighbours_Å": {"Fe–O": 1.96, "La–O": 2.41, "Sr–O": 2.5}, "neighbours": {"Sr": "10 O at 2.50 to 3.06 Å [2 more O at 3.19 Å]", "La1, La2 and La3": "9 O at 2.41 to 3.02 Å [more O from 3.09 Å]", "Fe1 and Fe2": "6 O at 1.96 to 2.02 Å [FeO₆ octahedron, angles 87 to 94°]", "O1": "2 Fe at 1.97 Å (160° apart), 2 Sr at 2.50 and 3.06 Å and 2 La at 2.54 and 3.02 Å", "O2": "2 Fe at 1.99 Å (157° apart), 1 La at 2.41 Å and 2 Sr at 2.70 and 2.89 Å", "O3 and O7": "2 Fe at 2.01 Å (157 to 160° apart) and 3 La at 2.42 to 2.91 Å", "O4": "2 Fe at 2.02 Å (158° apart) and 3 La (1 at 2.42, 1 at 2.58 and 1 at 3.00 Å)", "O5 and O8": "2 Fe at 1.96 to 1.98 Å (159 to 166° apart), 1 Sr at 2.56 to 2.84 Å and 2 La at 2.50 to 2.78 Å", "O6": "2 Fe at 1.99 Å (160° apart), 2 La at 2.45 and 2.76 Å and 1 Sr at 2.69 Å"}, "shortest_distances_of_other_pairs_Å": {"La–Fe": 3.28, "Sr–Fe": 3.29, "La–La": 3.86, "Sr–La": 3.86, "Fe–Fe": 3.89}, "lowest_mixture_of_other_formulas": [{"formula": "LaFeO3", "space_group": "Pnma", "share_of_atoms": 0.667, "formation_energy_eV_per_atom": -2.848, "structure_is_from": "the Materials Project"}, {"formula": "Sr3LaFe4O12", "space_group": "Im-3m", "share_of_atoms": 0.333, "formation_energy_eV_per_atom": -2.396, "structure_is_by_analogy": true}], "energy_above_that_mixture_meV_per_atom": 11}, "notes_on_the_results": {"notes": ["Through its 10 O, Sr shares faces with 2 La and 4 Fe, edges with 4 La and 4 Fe, and corners with 4 Sr and 4 La. Through its 9 O, La1 shares faces with 2 Sr and 2 Fe, edges with 2 Sr, 2 La and 6 Fe, and corners with 6 La. Through its 9 O, La2 shares faces with 2 Fe, edges with 6 La and 6 Fe, and corners with 4 Sr and 2 La. Through its 9 O, La3 shares faces with 2 Fe, edges with 2 Sr, 4 La and 6 Fe, and corners with 6 La. Through its 6 O, Fe1 shares faces with 1 Sr and 2 La, edges with 1 Sr and 4 La, and corners with 6 Fe (Fe–O–Fe 157 to 166°). Through its 6 O, Fe2 shares faces with 1 Sr and 1 La, edges with 1 Sr and 5 La, and corners with 6 Fe (Fe–O–Fe 157 to 166°).", "The relaxed crystal is itself among the listed phases, one built by analogy with a form of SrPr₃Fe₄O₁₂.", "Occupations of the d shells' natural orbitals, out of 1 for each spin, with U = 2.5 eV on Fe: Fe1, majority 1.00 × 3, 0.98, 0.93 and minority 0.30, 0.27, 0.11 × 2, 0.10; Fe2, majority 1.00 × 3, 0.98, 0.93 and minority 0.30, 0.27, 0.11 × 3.", "The electrons with a U may settle in several states, and this is the lowest that a search found in this cell.", "Its Fermi level lies about 0.4 eV below a gap of about 1.5 eV, with 2 holes between them for every 40 atoms. A functional without exact exchange, or a high symmetry, can spread out a carrier that the real crystal traps.", "The crystal comes out as a metal with its U, which suits insulators: a U favours moments, and an order of charges or orbitals that would open a gap can be missed."]}, "run_times": {"relaxation_and_ground_state": ["The learned potential PET-OMat, first guess at the structure, which DFT may not use (20 atoms): 12 s on 4 vCPUs (AMD EPYC).", "r²SCAN+U single point, 4 runs (20 atoms): from 25 s to 43 s (both of those: 36 k-points, spin-polarised) on 4 vCPUs (AMD EPYC), summing to 2.1 min.", "r²SCAN+U single point, 44 runs (spin-polarised): from 13 s (40 atoms, 16 k-points, light settings) to 2.1 min (20 atoms, 378 k-points) on 16 vCPUs (AMD EPYC), summing to 23 min.", "r²SCAN+U search for the lowest filling of the orbitals, 2 runs (spin-polarised, light settings): 35 s (40 atoms, 8 k-points) and 75 s (20 atoms, 12 k-points) on 4 vCPUs (AMD EPYC).", "r²SCAN+U relaxation, 4 runs (spin-polarised): from 48 s (20 atoms, 150 k-points, 5 steps) to 1.9 min (40 atoms, 90 k-points, 7 steps) on 16 vCPUs (AMD EPYC), summing to 5.3 min.", "r²SCAN+U single point with band energies (40 atoms, 200 k-points, bands at 152 k-points, spin-polarised): 3.3 min on 16 vCPUs (AMD EPYC).", "Together these used 8.7 vCPU-hours."]}}